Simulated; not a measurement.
{"formula": "C14H24FeKN8", "space_group": "I4/m", "property": "band gap", "method": {"name": "HSE06, without phonons or spin–orbit coupling", "program": "dft", "known_error": "In our tests on 44 magnetic insulators of 3d metals, HSE06 missed the measured gap, mostly an edge of absorption, by 0.7 eV on average, and was usually too wide."}, "notes": ["HSE06 can open a false gap in a magnetic chalcogenide, pnictide or intermetallic compound of V, Cr, Fe, Co or Ni that is really a metal, or make a real gap far too wide: in one of our tests three times the measured one.", "Excitations within a partly filled d shell can absorb light far below this gap.", "The remaining notes are on the crystal's structure and ground state.", "r²SCAN+rVV10 can choose the wrong magnetic order, or give one to a crystal that really has none."], "caution": "The crystal's structure or ground state is in some doubt; see the notes after the results.", "structure": {"cell": {"a": 8.65, "c": 11.975}, "sites": [["K", "2a", 0, 0, 0], ["Fe", "2b", 0, 0, 0.5], ["C", "4e", 0, 0, 0.3386], ["C", "8h", 0.3206, 0.3683, 0], ["C", "16i", 0.0818, 0.614, 0.1779], ["N", "4d", 0, 0.5, 0.25], ["N", "4e", 0, 0, 0.2413], ["N", "8h", 0.214, 0.2855, 0], ["H", "16i", -0.0028, 0.6682, 0.1232], ["H", "16i", 0.0523, 0.3324, 0.3707], ["H", "16i", 0.1358, 0.7, 0.2314]], "relaxed_in": "r²SCAN+rVV10", "starting_structure": "a measured one from the Crystallography Open Database"}, "values": {"band_gap_eV": 3.13, "gap_type": "direct", "valence_top_at": "Γ", "conduction_bottom_at": "Γ", "least_direct_gap_eV": 3.13}, "ground_state": {"method": "r²SCAN+rVV10", "program": "dft", "energy_above_hull_meV_per_atom": 189, "band_gap_eV": 0.95, "magnetic_order": "ferromagnetic", "kind_of_order_is_decided_in_this_method": false}, "notes_on_the_results": {"notes": ["Both edges belong to the minority spin.", "The remaining notes are on the crystal's structure and ground state.", "Its volume ends 6% smaller than in the measured structure from which it began.", "The magnetic order is undecided, since the lowest states are too close to rank with confidence. The spins lie 8.6 Å or more apart and hardly couple, so they would be paramagnetic at all but the lowest temperatures.", "A distortion to a lower symmetry shifts atoms by up to 0.05 Å, which is averaged out in the structure that is given."]}, "run_times": {"this_property": ["HSE06 single point with band energies (48 atoms, 16 k-points, bands at 4 k-points, spin-polarised): 55 s on 16 vCPUs (AMD EPYC)."]}}